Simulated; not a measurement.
{"series": "CH3C(CH)NH2* → CH3C(C)NH2* + H*, on the clean faces of conductors", "what_changes": "the face", "about": "These values are gathered from the members' own records, and the series may have further members that aren't given here. A pair of members is compared in the methods that have both. The methods disagree on it if two put it in opposite orders, each by more than any stated margin, and it's otherwise too close to tell if one is within that margin. Signs are counted likewise. A percentage is null where the mean size is within the margin. Agreement between methods doesn't show that they're right.", "quantities": [{"quantity": "the reaction's energy, in eV", "methods_and_checks": ["Plane-wave PAW DFT. rev-vdW-DF2 made the structures and vibrations, from starts that learned potentials proposed, and r²SCAN+rVV10, optB88-vdW and RPBE are single points on those structures. optB88-vdW is close kin to rev-vdW-DF2, so their agreement shows little, and RPBE has no dispersion, so it binds large fragments too weakly. A star marks what is adsorbed. Each fragment is alone in its cell on a clean face, where a film that grows is crowded and rough. Energies are electronic, with no zero-point energy unless they say so. Against 9 binding energies of H, O and small molecules on Ru, Rh and Ir, derived from measurements, the mean absolute error was 0.33 eV (29% of the mean size) in rev-vdW-DF2, 0.49 (43%) in r²SCAN+rVV10, 0.33 (29%) in optB88-vdW and 0.29 (25%) in RPBE. In rev-vdW-DF2, all of them were too strong. RPBE's error is mostly that of NH₃ and two alkanes, which it binds too weakly or not at all. In rev-vdW-DF2, 7 differences between them of over 0.2 eV (0.61 on average) were 25% off, and 100% had the right sign. So rev-vdW-DF2 missed our pass mark (0.2 eV and 25%, with differences under 50% off and 85% right in sign). Trends between faces are barely tested. No measured case had a halogen, a precursor or a large ligand, or was on Mo or a compound."], "members": [{"member": "Co(0001)", "rev-vdW-DF2": -0.1, "r²SCAN+rVV10": 0.07, "optB88-vdW": -0.08, "RPBE": -0.05}, {"member": "CoSi₂(110)", "rev-vdW-DF2": 0.59, "r²SCAN+rVV10": 0.67, "optB88-vdW": 0.5, "RPBE": 0.34}, {"member": "Pt(111)", "rev-vdW-DF2": -0.36, "r²SCAN+rVV10": -0.4, "optB88-vdW": -0.33, "RPBE": -0.56}, {"member": "Rh(111)", "rev-vdW-DF2": -0.17, "r²SCAN+rVV10": -0.23, "optB88-vdW": -0.11, "RPBE": -0.14}], "agreement": {"margin": 0.05, "all methods but RPBE": {"on_each_member's_sign": {"agree": 3, "disagree": 1}, "on_each_pair's_order": {"agree": 5, "disagree": 0, "too_close_to_tell": 1}}, "all methods": {"on_each_member's_sign": {"agree": 3, "disagree": 1}, "on_each_pair's_order": {"agree": 5, "disagree": 0, "too_close_to_tell": 1}}, "r²SCAN+rVV10 against rev-vdW-DF2": {"on_each_member's_sign": {"agree": 3, "disagree": 1}, "on_each_pair's_order": {"agree": 6, "disagree": 0}, "mean_difference": 0.0375, "mean_absolute_difference_as_percent_of_the_mean_size": 28.7, "mean_absolute_difference_in_changes_between_members_as_percent_of_their_mean_size": 27.7}, "optB88-vdW against rev-vdW-DF2": {"on_each_member's_sign": {"agree": 4, "disagree": 0}, "on_each_pair's_order": {"agree": 5, "disagree": 0, "too_close_to_tell": 1}, "mean_difference": 0.005, "mean_absolute_difference_as_percent_of_the_mean_size": 16.4, "mean_absolute_difference_in_changes_between_members_as_percent_of_their_mean_size": 15.8}, "RPBE against rev-vdW-DF2": {"on_each_member's_sign": {"agree": 3, "disagree": 0, "too_close_to_tell": 1}, "on_each_pair's_order": {"agree": 6, "disagree": 0}, "mean_difference": -0.0925, "mean_absolute_difference_as_percent_of_the_mean_size": 43.4, "mean_absolute_difference_in_changes_between_members_as_percent_of_their_mean_size": 38.7}}}, {"quantity": "the barrier, as the rise from the reactants to the highest of them, the top and the products, in eV", "methods_and_checks": ["Plane-wave PAW DFT. rev-vdW-DF2 made the structures and vibrations, from starts that learned potentials proposed, and r²SCAN+rVV10, optB88-vdW and RPBE are single points on those structures. optB88-vdW is close kin to rev-vdW-DF2, so their agreement shows little, and RPBE has no dispersion, so it binds large fragments too weakly. A star marks what is adsorbed. Each fragment is alone in its cell on a clean face, where a film that grows is crowded and rough. Energies are electronic, with no zero-point energy unless they say so. Against 15 barriers of small molecules on Ru, Rh, Ir and NiAl, derived from measurements (three are those of functionals that match molecular beams, one of them RPBE), the mean absolute error was 0.41 eV (46% of the mean size) in rev-vdW-DF2, 0.50 (55%) in r²SCAN+rVV10, 0.35 (39%) in optB88-vdW and 0.16 (18%) in RPBE. On average rev-vdW-DF2 put the 7 from the gas 0.56 eV (77%) too low, the 5 splittings on the surface 0.29 eV (31%) too low and the 3 recombinations 0.28 eV (22%) too high. In rev-vdW-DF2, 29 differences between them of over 0.2 eV (0.87 on average) were 58% off, and 86% had the right sign. So rev-vdW-DF2 missed our pass mark (0.2 eV and 25%, with differences under 50% off and 85% right in sign). RPBE met it. Trends between faces are barely tested. No measured case had a halogen, a precursor or a large ligand, or was on Mo or a silicide."], "members": [{"member": "Co(0001)", "rev-vdW-DF2": 0.45, "r²SCAN+rVV10": 0.67, "optB88-vdW": 0.49, "RPBE": 0.54}, {"member": "CoSi₂(110)", "rev-vdW-DF2": 1.33, "r²SCAN+rVV10": 1.56, "optB88-vdW": 1.28, "RPBE": 1.12}, {"member": "Pt(111)", "rev-vdW-DF2": 0.49, "r²SCAN+rVV10": 0.48, "optB88-vdW": 0.53, "RPBE": 0.35}, {"member": "Rh(111)", "rev-vdW-DF2": 0.41, "r²SCAN+rVV10": 0.39, "optB88-vdW": 0.47, "RPBE": 0.45}], "agreement": {"margin": 0.05, "all methods but RPBE": {"on_each_member's_sign": {"agree": 4, "disagree": 0}, "on_each_pair's_order": {"agree": 4, "disagree": 0, "too_close_to_tell": 2}}, "all methods": {"on_each_member's_sign": {"agree": 4, "disagree": 0}, "on_each_pair's_order": {"agree": 3, "disagree": 1, "too_close_to_tell": 2}}, "r²SCAN+rVV10 against rev-vdW-DF2": {"on_each_member's_sign": {"agree": 4, "disagree": 0}, "on_each_pair's_order": {"agree": 4, "disagree": 0, "too_close_to_tell": 2}, "mean_difference": 0.105, "mean_absolute_difference_as_percent_of_the_mean_size": 17.9, "mean_absolute_difference_in_changes_between_members_as_percent_of_their_mean_size": 35.0}, "optB88-vdW against rev-vdW-DF2": {"on_each_member's_sign": {"agree": 4, "disagree": 0}, "on_each_pair's_order": {"agree": 4, "disagree": 0, "too_close_to_tell": 2}, "mean_difference": 0.0225, "mean_absolute_difference_as_percent_of_the_mean_size": 7.1, "mean_absolute_difference_in_changes_between_members_as_percent_of_their_mean_size": 11.8}, "RPBE against rev-vdW-DF2": {"on_each_member's_sign": {"agree": 4, "disagree": 0}, "on_each_pair's_order": {"agree": 3, "disagree": 1, "too_close_to_tell": 2}, "mean_difference": -0.055, "mean_absolute_difference_as_percent_of_the_mean_size": 17.9, "mean_absolute_difference_in_changes_between_members_as_percent_of_their_mean_size": 38.6}}}]}